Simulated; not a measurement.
{"material": "amorphous Ta₀.₇Dy₀.₃O₂.₂ on GaN", "family": "amorphous insulators on GaN and silicon carbide", "design": {"channel": "GaN", "host": "Ta", "guest": "Dy", "share": 0.3, "nitrogen": 0}, "what": "one cell of amorphous Ta₀.₇Dy₀.₃O₂.₂", "formula": "Dy9Ta21O66", "method": "Quenched from the melt with the learned potential PET-MAD, which also gave the vibrations, and relaxed with its cell in r²SCAN (our DFT code). The gap with vibrations is from one snapshot, so its difference from the gap at rest is noisy. A gap is at Γ. It passes over one filled level for every 20 anions, and up to as many empty ones that are spread over fewer than ten atoms. The optical permittivity is from r²SCAN in VASP.", "check_against_measurements": {"summary": "Barriers for holes were compared with 18 photoemission values from three groups, mostly of simple oxides on GaN. A change of insulator within one group's values was 0.63 eV off, against 1.03 eV for predicting no change, but among the metal oxides alone it was hardly better than predicting no change. Barriers for electrons failed the same check (1.6 eV off, no better than no change), and oxynitrides, the interface's own dipole and the other properties are unchecked.", "properties": {"barrier for holes": {"bar": "missed, with an error in a change of 0.63 eV, where 0.5 was allowed and predicting no change gives 1.03", "least_change_taken_as_resolved": "0.65 eV"}}, "failed": {"barrier for electrons": "an error in a change of 1.63 eV, against a bar of 0.50 and 1.60 for predicting no change"}}, "caveats": ["The learned potential treated Dy as Y. DFT has Dy with its 4f shell in the core, so the edges leave out any 4f levels.", "The hybrid's gaps of these glasses can miss those of real films by about 2 eV either way. Silica's is 9.9 eV against a measured 8.9 (Afanas'ev and Stesmans, 2000), and MgO's barriers on GaN are 2.3 eV for holes and 0.1 for electrons, against a measured 1.2 and 2.8 (Supardan and colleagues, 2019)."], "caution": "Some of these results are doubtful; see the notes after them.", "quench_ps": 14.4, "partly_crystallised": false, "density_g_cm3": 7.675, "optical_permittivity_zz": 3.939, "gap_ev": {"r2scan": 3.996, "hse06": 5.063, "dielectric_dependent_pbe0": 5.867, "dielectric_dependent_pbe0_with_vibrations": 5.754}, "cations": {"Dy": {"anions_around": 6.667, "median_bond_angstrom": 2.317}, "Ta": {"anions_around": 5.571, "median_bond_angstrom": 1.964}}, "largest_force_left_ev_angstrom": 0.032, "structure_from_learned_potential": {"lattice_angstrom": [[11.176, 0.0, 0.0], [0.0, 11.176, 0.0], [0.0, 0.0, 11.176]], "sites_fractional": [["Ta", 0.6961, 0.1726, 0.1251], ["O", 0.2795, 0.2072, 0.6035], ["Ta", 0.6757, 0.1012, 0.7064], ["O", 0.384, 0.6414, 0.7383], ["O", 0.3197, 0.2249, 0.2907], ["O", 0.5215, 0.3549, 0.4352], ["Ta", 0.9369, 0.7641, 0.4931], ["Dy", 0.2447, 0.5732, 0.8596], ["Ta", 0.9438, 0.0396, 0.103], ["Ta", 0.0717, 0.4379, 0.0711], ["Ta", 0.405, 0.8068, 0.3414], ["Ta", 0.166, 0.9905, 0.8619], ["Ta", 0.0042, 0.0417, 0.574], ["O", 0.7121, 0.339, 0.1508], ["O", 0.8657, 0.0816, 0.6705], ["O", 0.0424, 0.0887, 0.2252], ["O", 0.1088, 0.4238, 0.4383], ["O", 0.049, 0.6062, 0.0153], ["Dy", 0.4207, 0.0995, 0.9199], ["O", 0.5894, 0.7022, 0.872], ["O", 0.4619, 0.0917, 0.4648], ["O", 0.5858, 0.8526, 0.3366], ["O", 0.7334, 0.2107, 0.8131], ["O", 0.3676, 0.2426, 0.045], ["O", 0.0878, 0.837, 0.8572], ["O", 0.8579, 0.3682, 0.4609], ["Ta", 0.5313, 0.5014, 0.3173], ["O", 0.9401, 0.9387, 0.4481], ["O", 0.8521, 0.1766, 0.0384], ["Ta", 0.3231, 0.8369, 0.0779], ["O", 0.6739, 0.2199, 0.5716], ["O", 0.6718, 0.9617, 0.5779], ["O", 0.792, 0.4378, 0.6699], ["O", 0.0558, 0.6406, 0.4885], ["O", 0.6845, 0.9579, 0.8227], ["Ta", 0.3207, 0.3454, 0.1578], ["O", 0.3294, 0.9385, 0.2725], ["O", 0.2517, 0.9877, 0.0138], ["O", 0.0912, 0.0755, 0.7258], ["O", 0.6037, 0.7031, 0.6225], ["Ta", 0.6151, 0.8506, 0.9313], ["O", 0.4417, 0.8482, 0.5159], ["O", 0.8462, 0.7228, 0.8568], ["O", 0.0298, 0.3487, 0.944], ["Dy", 0.9247, 0.2041, 0.8369], ["O", 0.018, 0.057, 0.9492], ["O", 0.9926, 0.8501, 0.6384], ["Dy", 0.3451, 0.0211, 0.6], ["O", 0.6962, 0.8313, 0.0691], ["O", 0.4225, 0.7411, 0.1846], ["Ta", 0.2031, 0.2701, 0.7318], ["O", 0.5076, 0.1024, 0.7358], ["O", 0.985, 0.7764, 0.3186], ["O", 0.8767, 0.6595, 0.6309], ["O", 0.1416, 0.3291, 0.189], ["O", 0.7717, 0.7606, 0.4394], ["O", 0.0168, 0.1697, 0.4754], ["Ta", 0.7042, 0.3806, 0.5366], ["O", 0.4852, 0.3702, 0.2089], ["O", 0.0405, 0.3166, 0.7023], ["O", 0.4844, 0.6404, 0.4147], ["O", 0.4664, 0.9116, 0.9922], ["Ta", 0.4574, 0.5953, 0.6032], ["O", 0.9251, 0.4236, 0.1677], ["Ta", 0.2048, 0.56, 0.3964], ["Ta", 0.9819, 0.7342, 0.7696], ["O", 0.8533, 0.6517, 0.1677], ["O", 0.2375, 0.1679, 0.8627], ["Dy", 0.1322, 0.9325, 0.3281], ["O", 0.1641, 0.8102, 0.1543], ["O", 0.5953, 0.1306, 0.0086], ["Dy", 0.7717, 0.832, 0.2407], ["O", 0.5941, 0.1487, 0.2619], ["Dy", 0.7171, 0.5932, 0.7746], ["Dy", 0.0039, 0.2974, 0.3341], ["O", 0.169, 0.9776, 0.5126], ["O", 0.6755, 0.4991, 0.4075], ["Ta", 0.6191, 0.8282, 0.5074], ["O", 0.5635, 0.4731, 0.641], ["O", 0.1045, 0.5815, 0.2413], ["O", 0.3307, 0.4969, 0.2964], ["O", 0.2977, 0.7275, 0.9666], ["O", 0.2524, 0.7367, 0.3805], ["O", 0.3065, 0.5443, 0.5324], ["Ta", 0.0248, 0.7051, 0.1569], ["O", 0.9424, 0.8706, 0.1114], ["O", 0.3075, 0.9544, 0.7826], ["O", 0.7896, 0.0336, 0.1943], ["Ta", 0.4722, 0.2103, 0.3582], ["Ta", 0.7691, 0.5005, 0.1193], ["Dy", 0.9804, 0.4739, 0.5959], ["O", 0.6224, 0.565, 0.1888], ["O", 0.247, 0.4628, 0.0402], ["O", 0.0719, 0.5928, 0.7577], ["O", 0.2826, 0.4064, 0.7716], ["O", 0.7589, 0.5065, 0.9595]]}, "structure_after_r2scan": {"lattice_angstrom": [[11.069, 0.311, 0.317], [0.311, 11.059, 0.466], [0.317, 0.466, 11.204]], "sites_fractional": [["Ta", 0.6859, 0.1685, 0.1499], ["O", 0.316, 0.1947, 0.5587], ["Ta", 0.6752, 0.1107, 0.7112], ["O", 0.4051, 0.6261, 0.7451], ["O", 0.333, 0.2081, 0.2997], ["O", 0.4759, 0.3523, 0.4339], ["Ta", 0.9249, 0.7805, 0.4998], ["Dy", 0.2503, 0.5595, 0.8491], ["Ta", 0.9376, 0.0317, 0.082], ["Ta", 0.0698, 0.4238, 0.0653], ["Ta", 0.4144, 0.8028, 0.3242], ["Ta", 0.169, 0.9848, 0.8483], ["Ta", 0.0028, 0.0541, 0.5632], ["O", 0.7126, 0.3369, 0.1532], ["O", 0.8804, 0.0981, 0.6824], ["O", 0.0473, 0.0654, 0.1848], ["O", 0.1371, 0.4301, 0.486], ["O", 0.0501, 0.5987, 0.0304], ["Dy", 0.4395, 0.0869, 0.9227], ["O", 0.5842, 0.6819, 0.8898], ["O", 0.4849, 0.0299, 0.49], ["O", 0.5768, 0.8666, 0.3359], ["O", 0.7126, 0.2168, 0.818], ["O", 0.3535, 0.2133, 0.0437], ["O", 0.068, 0.8427, 0.8614], ["O", 0.8825, 0.4398, 0.4776], ["Ta", 0.5166, 0.4877, 0.3094], ["O", 0.9408, 0.9528, 0.4475], ["O", 0.8346, 0.1739, 0.032], ["Ta", 0.3257, 0.8122, 0.061], ["O", 0.6894, 0.2446, 0.5709], ["O", 0.6965, 0.9838, 0.5817], ["O", 0.8119, 0.4246, 0.7009], ["O", 0.0546, 0.6579, 0.5012], ["O", 0.6722, 0.9693, 0.8326], ["Ta", 0.3236, 0.3223, 0.1495], ["O", 0.3326, 0.9343, 0.2462], ["O", 0.2511, 0.9711, 0.9948], ["O", 0.1277, 0.0658, 0.6855], ["O", 0.5979, 0.7514, 0.6338], ["Ta", 0.6361, 0.8252, 0.9312], ["O", 0.4213, 0.8125, 0.5158], ["O", 0.8121, 0.7526, 0.8599], ["O", 0.024, 0.3507, 0.9404], ["Dy", 0.9027, 0.2348, 0.8349], ["O", 0.0136, 0.0667, 0.923], ["O", 0.9857, 0.8583, 0.6416], ["Dy", 0.3109, 0.9852, 0.5894], ["O", 0.6804, 0.8156, 0.0831], ["O", 0.4247, 0.7246, 0.1802], ["Ta", 0.224, 0.2586, 0.6941], ["O", 0.5079, 0.1244, 0.734], ["O", 0.9687, 0.7824, 0.3196], ["O", 0.8679, 0.6715, 0.648], ["O", 0.1459, 0.3219, 0.1963], ["O", 0.7598, 0.7878, 0.4505], ["O", 0.0031, 0.1913, 0.4627], ["Ta", 0.7255, 0.4048, 0.5467], ["O", 0.4701, 0.3876, 0.1788], ["O", 0.0574, 0.3036, 0.7008], ["O", 0.4958, 0.6315, 0.3988], ["O", 0.4707, 0.8898, 0.9773], ["Ta", 0.4641, 0.6394, 0.5925], ["O", 0.9287, 0.415, 0.1772], ["Ta", 0.2119, 0.5762, 0.417], ["Ta", 0.9662, 0.7504, 0.7826], ["O", 0.8516, 0.6409, 0.1824], ["O", 0.2596, 0.1484, 0.827], ["Dy", 0.1315, 0.9239, 0.3081], ["O", 0.1648, 0.7898, 0.1497], ["O", 0.5822, 0.1271, 0.0463], ["Dy", 0.7667, 0.8229, 0.2436], ["O", 0.5883, 0.1651, 0.3015], ["Dy", 0.7137, 0.5933, 0.7743], ["Dy", 0.0221, 0.3601, 0.3561], ["O", 0.1631, 0.9829, 0.4802], ["O", 0.6689, 0.4498, 0.3891], ["Ta", 0.6068, 0.8799, 0.5107], ["O", 0.6009, 0.5179, 0.6163], ["O", 0.0906, 0.5694, 0.2758], ["O", 0.3291, 0.5088, 0.3117], ["O", 0.3006, 0.7007, 0.9625], ["O", 0.25, 0.7488, 0.3745], ["O", 0.312, 0.5801, 0.5483], ["Ta", 0.0211, 0.694, 0.17], ["O", 0.9347, 0.8581, 0.0981], ["O", 0.2954, 0.9027, 0.7687], ["O", 0.7871, 0.023, 0.201], ["Ta", 0.4519, 0.1931, 0.4089], ["Ta", 0.7694, 0.4974, 0.1231], ["Dy", 0.9941, 0.491, 0.6274], ["O", 0.6187, 0.5637, 0.1822], ["O", 0.2476, 0.4433, 0.0255], ["O", 0.066, 0.6061, 0.7734], ["O", 0.2817, 0.3944, 0.7437], ["O", 0.7798, 0.5131, 0.9617]]}, "notes_on_the_results": {"known_limit": "Against 12 measured cases on GaN and SiC, ten of this method's conduction edges were within about 0.8 eV, as often high as low. MgO's was about 3 eV too low, and that of an oxide of Al and Ti 1.5 eV too high. So a change in the barrier for electrons between insulators was no better than predicting none. Where our DFT code holds a lanthanide's 4f shell in the core, it uses pslibrary's PAW files with an added f projector. That projector was set by agreement with VASP, so a repeat in VASP isn't wholly independent. "}, "run_times": ["r²SCAN and HSE06 on the channel's crystal in our DFT code (4 atoms): 11 s on 16 vCPUs (Intel Xeon).", "melt, quench and vibrations of the glass with PET-MAD, 6 runs (96 atoms): 2,187 to 2,338 s each on 4 vCPUs (AMD EPYC).", "r²SCAN relaxation of the glass in our DFT code, 6 runs (96 atoms): 128 to 1,449 s each on 16 vCPUs (AMD EPYC, Intel Xeon).", "levels of the glass in our DFT code, once with HSE06 and twice with dielectric-dependent PBE0, 6 runs (96 atoms): 197 to 603 s each on 16 vCPUs (AMD EPYC, Intel Xeon).", "melt and quench of the insulator on the channel with PET-MAD, 10 runs (273 atoms): 605 to 2,286 s each on 16 vCPUs (AMD EPYC, Intel Xeon).", "r²SCAN relaxation of the stack in our DFT code, 10 runs (363 atoms): 354 to 879 s each on 16 vCPUs (AMD EPYC, Intel Xeon)."]}